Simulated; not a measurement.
{"step": "CH2CCHCCH2* → CH2CCHCCH* + H*", "face": "θ-CuAl₂(001)", "about": "Part of a network of reactions for the thermal atomic layer deposition of CuAl2 on itself. The slab was cut from the crystal at rev-vdW-DF2's lattice (a = 6.044, c = 4.870 Å), and is 7.1 Å thick, with its lowest 55% of atoms held and Al outermost. In rev-vdW-DF2 it had the lowest surface energy of 29 endings of 9 low-index faces that aren't polar, each in its smallest cell, at chemical potentials midway between those of the film's equilibria with its two neighbouring solids. In rev-vdW-DF2's tests of this slab with Cl, CO and an adatom, a finer k-mesh than the energies' moved an energy of adsorption by up to 0.07 eV (5.8%), a wider cell (where the site was the same) by 0.02 eV (1.8%), and more held layers by 0.10 eV (8.0%), where the percentages are of those energies' mean size. The film is taken to be this form of the crystal, though it may grow in another, or be amorphous.", "method": "Plane-wave PAW DFT in our DFT code. rev-vdW-DF2 made the structures and vibrations, from starts that learned potentials proposed, and r²SCAN+rVV10, optB88-vdW and RPBE are single points on those structures. optB88-vdW is close kin to rev-vdW-DF2, so their agreement shows little, and RPBE has no dispersion, so it binds large fragments too weakly. A star marks what is adsorbed. Each fragment is alone in its cell on a clean face, where a film that grows is crowded and rough. Energies are electronic, with no zero-point energy unless they say so. The slab is Al64Cu24, with its lowest 48 atoms held, in a cell of 1.46 nm² by 22.5 Å, with a dipole correction. Its k-mesh is 3×3 for structures and 3×3 for energies, which are extrapolated from a Gaussian smearing of 0.2 eV. Each energy had a search for lower electronic states. rev-vdW-DF2's also tested for a magnet, and the other methods have spin only where it found one. Wavenumbers are with the slab held still, so by the reduced mass the stretch of a bond to one of its atoms is too low, by up to about half where that atom is much the lighter. Reactants and products are each at their lowest found, and apart, from runs that aren't among those timed here. Atoms count as bonded within 1.22 times the sum of their covalent radii plus 0.1 Å, and hollows of different stacking aren't told apart.", "search": "The learned potential PET-MAD began 18 scans and 40 guesses with the bonds half made, and refined the lowest, which it also tried at 24 other places. Another learned potential climbed from 32 copies of the lowest tops. DFT tried 3 of the lowest paths, and a lower one may exist. Moves between sites and conformers are taken to be faster than the step. One calculator jumped between all these structures, which is the likely cause of any warning on its trajectory's energy.", "known_errors": ["Against 15 barriers of small molecules on Ru, Rh, Ir and NiAl, derived from measurements (three are those of functionals that match molecular beams, one of them RPBE), the mean absolute error was 0.41 eV (46% of the mean size) in rev-vdW-DF2, 0.50 (55%) in r²SCAN+rVV10, 0.35 (39%) in optB88-vdW and 0.16 (18%) in RPBE. On average rev-vdW-DF2 put the 7 from the gas 0.56 eV (77%) too low, the 5 splittings on the surface 0.29 eV (31%) too low and the 3 recombinations 0.28 eV (22%) too high. In rev-vdW-DF2, 29 differences between them of over 0.2 eV (0.87 on average) were 58% off, and 86% had the right sign. So rev-vdW-DF2 missed our pass mark (0.2 eV and 25%, with differences under 50% off and 85% right in sign). RPBE met it. Trends between faces are barely tested. No measured case had a halogen, a precursor or a large ligand, or was on Mo or a silicide.", "A random 162 steps were searched again on PET-MAD alone, about three times as hard and from another seed. In rev-vdW-DF2 its top was over 0.1 eV lower (about 14% of a typical barrier) in 24, and that much higher in 11. Only 10 of the lower ones were converged saddles that lead to the products, and those were at most 0.5 eV lower.", "As a test of the program alone, VASP made r²SCAN+rVV10 single points on the same structures for 1099 steps of smaller fragments without spin. Its barriers differed from our DFT code's by a mean 0.004 eV (0.6% of their mean size), and by at most 0.03."], "outcome": "The top is a saddle that was converged on DFT's forces, with a negative curvature along its mode. DFT relaxations from its two sides gave the structures before and after it. Those could stop at 0.05 eV/Å, so either may be a shelf and no true minimum.", "top_above_the_reactants_eV": {"rev-vdW-DF2": 1.12, "r²SCAN+rVV10": 1.2, "optB88-vdW": 1.11, "RPBE": 1.17, "range": "0.09 eV, 8% of their mean size (0.09 eV without RPBE)"}, "reaction_energy_eV": {"rev-vdW-DF2": 0.7, "r²SCAN+rVV10": 0.72, "optB88-vdW": 0.63, "RPBE": 0.68, "range": "0.09 eV, 13% of their mean size (0.09 eV without RPBE)", "signs": "agree"}, "rates": {"about": "By transition-state theory, at kT/h over the highest in free energy of the top and the two sides, with no tunnelling, diffusion or count of equivalent paths. Where two fragments meet, a constant is per site, and is to be multiplied by both coverages. The adsorbate's atoms vibrate harmonically on a rigid slab, with imaginary modes and those under 50 cm⁻¹ raised to that, which understates the entropy of what is loosely bound.", "°C": [200, 300, 400], "forward": {"rev-vdW-DF2_zero_point_change_to_the_top_eV": -0.17, "rev-vdW-DF2_prefactor_over_the_top_at_300_°C_per_s": "9.9e+12", "log10_rate_constant_per_s": {"rev-vdW-DF2": [2.8, 4.7, 6.0], "r²SCAN+rVV10": [2.0, 3.9, 5.3], "optB88-vdW": [2.9, 4.7, 6.0], "RPBE": [2.2, 4.2, 5.5], "range": [0.9, 0.8, 0.7], "range_without_RPBE": [0.9, 0.8, 0.7]}}, "backward": {"rev-vdW-DF2_zero_point_change_to_the_top_eV": -0.06, "rev-vdW-DF2_prefactor_over_the_top_at_300_°C_per_s": "8.7e+12", "log10_rate_constant_per_s": {"rev-vdW-DF2": [9.0, 9.7, 10.2], "r²SCAN+rVV10": [8.4, 9.2, 9.8], "optB88-vdW": [8.3, 9.2, 9.8], "RPBE": [8.2, 9.1, 9.7], "range": [0.8, 0.6, 0.5], "range_without_RPBE": [0.7, 0.5, 0.4]}}}, "in_rev-vdW-DF2": {"apart": {"CH2CCHCCH2*": "C to 1 Al (×4); C to 2 Al", "CH2CCHCCH*": "C to 2 Al (×2); C to 1 Al (×2)", "H*": "H to 1 Al"}, "along_the_path": {"before": {"eV_against_the_top_on_the_structures_mesh": -1.12, "parting_C8–H10_Å": 1.1, "bonded": "C to 1 Al (×4); C to 2 Al"}, "top": {"eV_against_the_top_on_the_structures_mesh": 0.0, "parting_C8–H10_Å": 1.78, "bonded": "C to 1 Al (×4); C to 2 Al; H to 1 Al"}, "after": {"eV_against_the_top_on_the_structures_mesh": -0.19, "parting_C8–H10_Å": 2.76, "bonded": "C to 1 Al (×4); C to 2 Al; H to 1 Al"}}, "at_the_top": {"bonds_to_the_slab_Å": {"C1–Al(s)": [2.04], "C4–Al(s)": [2.03, 2.2], "C5–Al(s)": [2.35], "C7–Al(s)": [2.0], "C8–Al(s)": [2.04], "H10–Al(s)": [1.7]}, "own_bonds_Å": {"C1–C4": 1.5, "C4–C5": 1.42, "C5–C7": 1.43, "C7–C8": 1.41}, "bader_charge_e": -3.62, "bader_charges_e": {"C1": -0.6, "C4": -1.0, "C5": -0.18, "C7": -0.72, "C8": -0.64}, "work_function_eV": {"clean": 4.06, "with_it": 4.1}, "largest_move_of_a_slab_atom_Å": 0.58, "wavenumbers_cm-1": "695i 130 184 227 289 341 343 374 452 492 544 560 565 609 755 856 955 991 1026 1059 1121 1196 1265 1334 1378 1406 2899 2919 2952 2962", "structure_Å": "C1 0.00 0.00 2.06; H2 -0.51 -0.87 2.50; H3 0.72 0.40 2.80; C4 -0.97 1.03 1.57; C5 -1.07 2.31 2.17; H6 -0.41 2.52 3.04; C7 -1.86 3.39 1.65; C8 -1.77 4.75 2.02; H9 -1.54 5.02 3.06; H10 -0.11 5.33 1.71; Al(s) 0.92 -0.70 0.38; Al(s) -2.11 0.28 0.06; Al(s) -0.08 2.34 0.05; Al(s) -3.16 3.20 0.15; Al(s) -2.14 6.05 0.49; Al(s) 0.81 5.32 0.27"}}, "run_times": ["a search for a fragment's poses with the learned potential PET-MAD (98 atoms): 876 s on 16 vCPUs (AMD EPYC).", "a search for a step's saddles with the learned potential PET-MAD (98 atoms): 1,161 s on 16 vCPUs (AMD EPYC).", "rev-vdW-DF2 search for a saddle and its ends in our DFT code, with the learned potential PET-MAD choosing the steps, 2 runs (98 atoms): 715 to 907 s each on 16 vCPUs (AMD EPYC).", "rev-vdW-DF2 relaxation of a slab in our DFT code (88 atoms): 45 s on 16 vCPUs (AMD EPYC).", "rev-vdW-DF2 single point on a slab in our DFT code, with a search for lower electronic states, 3 runs (88 to 98 atoms): 23 to 291 s each on 16 vCPUs (AMD EPYC).", "r²SCAN+rVV10 single point on a slab in our DFT code, with a search for lower electronic states, 2 runs (88 to 98 atoms): 96 to 231 s each on 16 vCPUs (AMD EPYC).", "optB88-vdW single point on a slab in our DFT code, with a search for lower electronic states, 2 runs (88 to 98 atoms): 29 to 70 s each on 16 vCPUs (AMD EPYC).", "RPBE single point on a slab in our DFT code, with a search for lower electronic states, 2 runs (88 to 98 atoms): 28 to 57 s each on 16 vCPUs (AMD EPYC).", "searches for saddles and their ends with a learned potential, and not DFT (98 atoms): 15 s on one shared H100.", "rev-vdW-DF2 force constants of an adsorbate by finite differences in our DFT code, 2 runs (98 atoms): 685 to 1,067 s each on 16 vCPUs (AMD EPYC)."]}